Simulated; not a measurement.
{"material": "amorphous SiO₂/largely crystalline HfO₂ with an oxide layer of 75% B and 25% Lu", "family": "dipole layers between amorphous silica and largely crystalline hafnia", "design": {"dopant": "Lu", "codopant": "B", "share": 75}, "added_cations_1e14_per_cm2": {"B": 5.44, "Lu": 1.81}, "method": "Learned potentials made this structure. NEP89 quenched the two films, and PET-MAD relaxed them, and then, with every mass set to 25 u, melted the middle of the stack at 5000 K, held it at 3200 K for 4.5 ps, cooled it to 1400 K in 9 ps and then to 100 K, and relaxed it. r²SCAN at 500 eV (PAW, Γ point, dipole correction) then relaxed it for up to 12 steps, towards 0.12 eV/Å. Atoms tagged 0 stayed where the potentials put them, and those tagged 2 moved as one body. The undoped stacks' and crystalline oxides' values were calculated beforehand in the DFT code, with the same PAW files. A threshold shift is the vacuum step of a blank, which is the same stack with a layer of HfO₂, less this stack's.", "check_against_measurements": "This method missed its check: for six elements, differences between mean shifts were 0.32 V off, where 0.25 was allowed and predicting no change gives 0.44. That supports a large change's direction, and not its size. The other quantities are unchecked. No measured shift was compared for B. No measured shift was compared for Lu.", "limits": "There is no silicon channel, gate metal or fixed charge, and the layer was put at the interface by hand. The potentials have no explicit long-range electrostatics. PET-MAD's energies favour large dipoles more than r²SCAN's do, so it probably exaggerates differences between layers. The slab's free faces can set its gap. The melt's height is fixed by an assumed volume for each oxide, which the added thickness mostly repeats.", "note": "This is one small glass. Its step scatters from glass to glass by 0.6 to 1.2 V, depending on the layer, so only the mean of many is a prediction. A state's shares are as the DFT code divides it among the atoms, and another division would give other shares.", "zero_of_the_shifts": "The blank only adds HfO₂ to HfO₂, which should shift nothing, yet its vacuum step lies 0.26 ± 0.05 V from that of the stack with no layer, for an unknown cause. So the zero of these shifts is unsure by about that much, and those from the blank were mostly more negative than the measured ones. This layer's mean shift is negative from the blank and positive from the stack with no layer, so the calculation doesn't show which way it moves a threshold.", "threshold_shift_of_all_cells_V": {"mean": -0.133, "standard_error": 0.079, "cells": 128, "mean_from_the_stack_with_no_layer": 0.132}, "r2SCAN": {"vacuum_step_hafnia_less_silica_eV": -1.488, "slab_gap_eV": 3.522, "highest_filled_state_shares": {"O": 0.88, "Si": 0.01, "Hf": 0.02, "B": 0.01, "Lu": 0.08}, "lowest_empty_state_shares": {"O": 0.39, "Si": 0.0, "Hf": 0.59, "B": 0.02, "Lu": 0.0}, "threshold_shift_V": 0.06, "largest_force_left_eV_per_angstrom": 0.075, "dopants": {"B": {"effective_coordination_number": 2.9, "oxygen_bond_angstrom": 1.369, "share_of_its_oxygens_on_Si": 0.35, "share_of_its_oxygens_on_Hf": 0.59}, "Lu": {"effective_coordination_number": 4.65, "oxygen_bond_angstrom": 2.188, "share_of_its_oxygens_on_Si": 0.44, "share_of_its_oxygens_on_Hf": 0.67}}, "Si_O_Si_bridges": 41, "oxygens_on_one_Si": 13, "O_O_bonds": 0}, "structure_from_the_learned_potentials": {"cell_angstrom": [10.5, 10.5, 29.0], "elements": "O Si Si Si O O O Si O O O Si Si O Si O Si Si Si O Si O O Si O O O Si Si O O O O O Si O O Si O O Si O O O O Si O O Si O O O O Si O Si O O O Si Si O O Si O O O O O O O O O O O O O O O Hf O O O Hf O O O Hf O O Hf O Hf O O O O Hf O O O Hf O O Hf O O Hf Hf Hf O O O Hf O Hf O O O O O Hf Hf Hf Hf O O O Hf Hf O O Hf O O O Hf Hf Hf O Hf O O O B O O O O O Lu B O B O B O O B O Lu O O B", "tags": "00111100000110111001000110100110001110100111110011010100111110001101111012212111111212121221211121122221122121122121221212122111122212221121222111111111111111111111", "positions_angstrom": [[3.377, 3.662, 5.978], [4.443, 4.417, 6.962], [7.476, 7.016, 8.761], [10.027, 0.203, 11.765], [6.583, 5.701, 15.617], [0.76, 1.026, 12.366], [4.053, 10.207, 8.427], [3.452, 9.07, 7.424], [10.32, 10.194, 5.792], [0.429, 7.787, 7.075], [9.6, 4.135, 7.289], [7.963, 6.078, 14.836], [4.376, 0.02, 9.962], [0.727, 4.237, 5.334], [5.75, 2.29, 13.804], [3.056, 0.619, 10.664], [0.305, 7.702, 11.416], [1.226, 7.245, 8.423], [0.24, 4.218, 8.408], [9.358, 5.243, 15.057], [5.361, 7.169, 6.906], [0.87, 9.965, 8.246], [9.397, 2.346, 5.301], [6.074, 2.299, 10.804], [9.142, 3.44, 12.324], [4.699, 8.564, 6.52], [7.603, 2.648, 10.374], [9.644, 3.925, 5.702], [10.428, 0.563, 8.922], [7.516, 6.077, 13.289], [9.498, 0.212, 10.18], [4.219, 6.012, 6.839], [7.773, 5.666, 7.934], [6.551, 6.678, 5.914], [8.69, 3.774, 10.784], [3.228, 5.449, 10.583], [9.99, 3.856, 9.809], [0.819, 9.331, 6.746], [9.767, 10.146, 15.281], [2.749, 7.837, 8.261], [1.814, 3.294, 6.181], [8.562, 7.927, 9.297], [5.846, 1.726, 12.292], [1.056, 1.494, 9.666], [7.333, 2.506, 14.166], [2.98, 6.157, 12.024], [6.019, 4.172, 6.569], [0.948, 5.666, 8.519], [8.764, 2.21, 13.427], [5.208, 3.671, 10.742], [9.992, 1.498, 7.668], [10.462, 9.143, 12.052], [1.41, 1.772, 5.77], [3.779, 4.008, 10.063], [2.364, 9.515, 6.296], [7.235, 5.285, 6.424], [1.549, 6.903, 12.156], [7.873, 5.194, 10.758], [0.741, 7.793, 9.875], [7.933, 6.463, 11.783], [5.394, 8.214, 11.85], [4.112, 3.984, 8.486], [5.928, 7.349, 8.434], [10.37, 1.303, 6.087], [9.494, 6.837, 11.807], [3.335, 6.819, 17.802], [1.483, 3.366, 7.779], [2.649, 2.954, 10.497], [4.827, 9.15, 10.671], [6.725, 7.43, 11.273], [2.953, 4.932, 13.182], [8.346, 4.826, 5.308], [1.359, 5.088, 15.967], [3.426, 5.351, 21.882], [10.425, 0.1, 21.879], [1.788, 6.592, 20.125], [6.925, 7.879, 21.692], [5.424, 2.032, 17.197], [2.995, 9.766, 14.785], [3.455, 7.808, 19.559], [8.519, 7.498, 15.462], [6.647, 10.148, 15.971], [1.429, 1.561, 20.06], [10.426, 3.877, 23.267], [5.087, 9.08, 19.467], [8.674, 2.584, 23.639], [5.166, 6.541, 20.034], [1.675, 1.214, 22.161], [5.61, 3.961, 18.62], [5.175, 7.836, 23.647], [3.426, 3.876, 23.264], [9.826, 8.237, 17.648], [5.177, 1.213, 22.161], [0.38, 5.928, 18.142], [1.674, 0.424, 16.638], [8.6, 4.026, 19.51], [3.424, 2.625, 21.678], [2.334, 9.114, 16.726], [7.083, 8.664, 18.02], [1.679, 5.024, 23.698], [3.425, 0.098, 21.876], [8.675, 6.469, 22.179], [1.675, 2.583, 23.632], [2.174, 2.427, 14.971], [5.026, 9.588, 14.883], [8.676, 10.28, 23.695], [10.426, 5.353, 21.886], [6.926, 2.946, 19.682], [10.424, 9.133, 23.274], [10.361, 6.664, 16.295], [1.822, 8.809, 18.786], [5.176, 2.582, 23.633], [10.418, 2.629, 21.68], [10.318, 3.076, 19.642], [5.176, 5.023, 23.697], [0.096, 7.531, 19.381], [10.416, 7.88, 21.692], [8.673, 7.837, 23.654], [5.251, 7.708, 15.593], [6.924, 2.627, 21.679], [5.758, 9.097, 13.122], [8.675, 1.217, 22.164], [6.743, 7.67, 19.63], [5.178, 6.465, 22.175], [6.927, 3.876, 23.267], [8.706, 1.483, 19.966], [5.899, 1.226, 19.712], [3.179, 1.682, 18.427], [5.917, 10.47, 18.08], [3.426, 9.132, 23.27], [6.928, 5.352, 21.884], [1.677, 10.279, 23.692], [8.465, 9.388, 16.409], [5.174, 10.279, 23.693], [1.673, 7.837, 23.646], [8.677, 5.025, 23.699], [3.396, 1.578, 16.363], [2.368, 5.112, 17.638], [6.926, 9.131, 23.273], [1.733, 3.575, 18.937], [1.676, 6.466, 22.175], [6.926, 0.099, 21.879], [3.423, 7.877, 21.69], [8.662, 6.976, 20.001], [8.976, 1.185, 18.59], [8.1, 0.444, 17.907], [4.246, 7.123, 12.278], [1.254, 7.82, 15.693], [8.725, 0.789, 12.609], [4.868, 1.267, 14.695], [0.87, 3.918, 14.294], [2.221, 1.656, 10.303], [4.277, 5.7, 14.95], [4.981, 3.257, 17.642], [4.216, 10.077, 16.986], [4.107, 4.736, 14.02], [9.985, 2.35, 14.47], [9.992, 1.904, 18.079], [2.222, 2.198, 19.153], [3.817, 3.733, 17.012], [0.968, 0.574, 14.483], [4.947, 3.707, 13.83], [5.553, 1.129, 9.836], [5.384, 6.395, 15.412]]}, "structure_after_r2SCAN": {"cell_angstrom": [10.5, 10.5, 29.0], "elements": "O Si Si Si O O O Si O O O Si Si O Si O Si Si Si O Si O O Si O O O Si Si O O O O O Si O O Si O O Si O O O O Si O O Si O O O O Si O Si O O O Si Si O O Si O O O O O O O O O O O O O O O Hf O O O Hf O O O Hf O O Hf O Hf O O O O Hf O O O Hf O O Hf O O Hf Hf Hf O O O Hf O Hf O O O O O Hf Hf Hf Hf O O O Hf Hf O O Hf O O O Hf Hf Hf O Hf O O O B O O O O O Lu B O B O B O O B O Lu O O B", "tags": "00111100000110111001000110100110001110100111110011010100111110001101111012212111111212121221211121122221122121122121221212122111122212221121222111111111111111111111", "positions_angstrom": [[3.377, 3.662, 5.978], [4.443, 4.417, 6.962], [7.492, 7.045, 8.717], [10.139, 0.181, 11.793], [6.889, 5.81, 15.679], [0.93, 0.965, 12.323], [4.053, 10.207, 8.427], [3.452, 9.07, 7.424], [10.32, 10.194, 5.792], [0.429, 7.787, 7.075], [9.6, 4.135, 7.289], [8.262, 6.211, 14.889], [4.424, 0.047, 9.945], [0.727, 4.237, 5.334], [5.996, 2.393, 13.805], [3.106, 0.648, 10.643], [0.414, 7.696, 11.422], [1.226, 7.245, 8.423], [0.24, 4.218, 8.408], [9.662, 5.371, 15.077], [5.361, 7.169, 6.906], [0.87, 9.965, 8.246], [9.397, 2.346, 5.301], [6.144, 2.332, 10.783], [9.229, 3.446, 12.283], [4.699, 8.564, 6.52], [7.652, 2.686, 10.301], [9.644, 3.925, 5.702], [10.428, 0.563, 8.922], [7.744, 6.244, 13.362], [9.557, 0.206, 10.224], [4.219, 6.012, 6.839], [7.773, 5.666, 7.934], [6.551, 6.678, 5.914], [8.724, 3.794, 10.778], [3.305, 5.47, 10.607], [10.017, 3.876, 9.812], [0.819, 9.331, 6.746], [10.114, 10.232, 15.266], [2.749, 7.837, 8.261], [1.814, 3.294, 6.181], [8.597, 7.958, 9.203], [6.05, 1.806, 12.301], [1.083, 1.497, 9.644], [7.568, 2.578, 14.201], [3.135, 6.218, 12.033], [6.019, 4.172, 6.569], [0.948, 5.666, 8.519], [8.978, 2.267, 13.429], [5.238, 3.675, 10.741], [9.992, 1.498, 7.668], [10.509, 9.108, 12.081], [1.41, 1.772, 5.77], [3.809, 4.018, 10.068], [2.364, 9.515, 6.296], [7.235, 5.285, 6.424], [1.686, 6.937, 12.169], [7.887, 5.199, 10.836], [0.8, 7.815, 9.879], [8.052, 6.499, 11.802], [5.536, 8.291, 11.845], [4.112, 3.984, 8.486], [5.928, 7.349, 8.434], [10.37, 1.303, 6.087], [9.634, 6.769, 11.732], [3.732, 6.9, 17.855], [1.483, 3.366, 7.779], [2.662, 2.979, 10.502], [4.936, 9.211, 10.673], [6.86, 7.485, 11.291], [3.185, 5.032, 13.229], [8.346, 4.826, 5.308], [1.67, 5.188, 16.004], [3.844, 5.536, 21.926], [10.843, 0.286, 21.923], [2.19, 6.761, 20.178], [7.343, 8.064, 21.736], [5.764, 2.105, 17.188], [3.296, 9.892, 14.809], [3.856, 7.936, 19.586], [8.832, 7.617, 15.536], [6.982, 10.231, 15.981], [1.832, 1.723, 20.105], [10.844, 4.062, 23.312], [5.46, 9.229, 19.482], [9.092, 2.769, 23.684], [5.582, 6.703, 20.083], [2.093, 1.399, 22.206], [6.061, 4.04, 18.579], [5.593, 8.021, 23.692], [3.844, 4.061, 23.309], [10.213, 8.385, 17.671], [5.595, 1.398, 22.206], [0.778, 6.076, 18.187], [1.981, 0.56, 16.655], [9.025, 4.212, 19.6], [3.842, 2.81, 21.723], [2.646, 9.26, 16.75], [7.513, 8.884, 18.108], [2.097, 5.209, 23.743], [3.843, 0.283, 21.92], [9.093, 6.654, 22.223], [2.093, 2.768, 23.677], [2.466, 2.554, 14.985], [5.333, 9.688, 14.908], [9.094, 10.465, 23.74], [10.844, 5.538, 21.931], [7.369, 3.09, 19.713], [10.842, 9.318, 23.319], [10.704, 6.786, 16.339], [2.22, 8.935, 18.812], [5.594, 2.768, 23.678], [10.836, 2.814, 21.725], [10.737, 3.258, 19.687], [5.594, 5.208, 23.742], [0.505, 7.682, 19.402], [10.834, 8.065, 21.737], [9.091, 8.022, 23.698], [5.546, 7.809, 15.606], [7.342, 2.812, 21.724], [5.93, 9.176, 13.108], [9.093, 1.402, 22.209], [7.154, 7.84, 19.677], [5.596, 6.65, 22.22], [7.345, 4.061, 23.311], [9.131, 1.653, 19.978], [6.33, 1.381, 19.733], [3.55, 1.788, 18.44], [6.263, 10.624, 18.093], [3.844, 9.317, 23.315], [7.346, 5.537, 21.928], [2.095, 10.464, 23.737], [8.82, 9.532, 16.444], [5.592, 10.464, 23.738], [2.091, 8.022, 23.69], [9.095, 5.21, 23.744], [3.712, 1.701, 16.37], [2.757, 5.22, 17.623], [7.344, 9.316, 23.318], [2.153, 3.716, 18.954], [2.094, 6.651, 22.22], [7.344, 0.284, 21.923], [3.841, 8.062, 21.735], [9.071, 7.157, 20.053], [9.376, 1.388, 18.575], [8.485, 0.669, 17.884], [4.39, 7.194, 12.258], [1.617, 7.894, 15.734], [8.896, 0.814, 12.68], [5.141, 1.375, 14.722], [1.151, 4.043, 14.34], [2.241, 1.671, 10.294], [4.576, 5.804, 14.96], [5.378, 3.346, 17.628], [4.543, 10.178, 16.997], [4.375, 4.848, 14.028], [10.258, 2.447, 14.398], [10.387, 2.128, 18.084], [2.623, 2.334, 19.18], [4.203, 3.842, 17.021], [1.282, 0.682, 14.453], [5.205, 3.816, 13.81], [5.589, 1.166, 9.831], [5.69, 6.493, 15.436]]}, "run_times": ["melt and quench of 2 cells with the learned potential PET-MAD, 64 runs (164 atoms): 1,990 to 3,538 s each on 4 vCPUs (AMD EPYC, Intel Xeon).", "r²SCAN relaxation, 128 runs (164 atoms): 103 to 1,039 s each on 16 vCPUs (AMD EPYC, Intel Xeon).", "HSE06 single point, 4 runs (164 atoms): 439 to 869 s each on 16 vCPUs (AMD EPYC, Intel Xeon)."]}